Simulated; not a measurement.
{"formula": "Zn2SeS", "space_group": "P3m1", "property": "second-order optical susceptibility", "method": {"name": "r²SCAN perturbation theory to third order, for the electrons at low frequency with the ions held", "program": "The DFT code, with our own scripts for the figures over directions", "known_error": "In our tests on 17 crystals with gaps over 1.5 eV in r²SCAN, a main entry was typically 15% from the one measured with infrared light and at worst 3 times it, in NaNO₂, and small entries were far rougher."}, "notes": ["The response has local fields but no excitons, and keeps r²SCAN's own gap, which is about 2.1 eV on its k-mesh, though a mesh can miss the band edges.", "d is half of χ⁽²⁾, in Voigt's notation with x along a and z along c. Symmetry, and Kleinman's at low frequency, gives the entries that aren't listed, and all change sign in the inverted crystal.", "A powder's d is Kurtz and Perry's root mean square over orientations, which ignores phase matching. The largest d is a size, without its sign.", "The remaining notes are on the crystal's structure and ground state.", "The gap in r²SCAN is typically 20 to 30% too narrow, by our tests."], "caution": "The crystal's structure or ground state is in some doubt; see the notes after the results.", "structure": {"cell": {"a": 3.903, "c": 6.411}, "sites": [["Zn", "1a", 0, 0, 0], ["Zn", "1b", "1/3", "2/3", 0.4775], ["Se", "1a", 0, 0, 0.6166], ["S", "1b", "1/3", "2/3", 0.1136]], "relaxed_in": "r²SCAN", "starting_structure": "a calculated one from the Open Quantum Materials Database"}, "values": {"powder_d_pm_per_V": 8.04, "largest_d_with_pump_and_harmonic_polarised_alike_pm_per_V": 17.2, "light_polarised_for_that_d": "along c", "d_pm_per_V": {"d33": -17.2, "d31": 6.11, "d22": -1.5}, "refractive_indices_for_light_polarised": {"across c": 2.408, "along c": 2.429}, "miller_ratio_pm_per_V": 0.071}, "ground_state": {"method": "r²SCAN", "program": "dft", "energy_above_hull_meV_per_atom": 16, "magnetic_order": "none"}, "notes_on_the_results": {"notes": ["Miller's ratio is the powder's d over the cube of the mean linear susceptibility. The run bounds its own numerical error at 0.01 pm/V in an entry of d.", "The remaining notes are on the crystal's structure and ground state.", "Another structure of this formula, one from the Materials Project in space group P-4m2, lies 6 meV per atom below the crystal."]}, "run_times": {"this_property": ["r²SCAN DFPT Raman tensors and χ⁽²⁾ with their ground state (4 atoms, 144 k-points, 600-point k-mesh for the density and further k-points of its own for the field's response): 70 s on 16 vCPUs (AMD EPYC)."]}}